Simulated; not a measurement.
{"property": "adsorption energy", "adsorbate": "NMe3", "adsorbate_name": "trimethylamine", "adsorbate_formula": "C3H9N", "surface": "bare α-MoO₃(010)", "series": ["Adsorption of ammonia and the methylamines on bare α-MoO₃(010), changing the number of methyl groups", "Adsorption of NMe3 on bare oxides, changing the oxide"], "definition": "The energy of the slab with one adsorbate, less those of the relaxed clean slab and the free adsorbate, so that a negative one means binding. It has no zero-point, thermal or spin–orbit term.", "method": "Plane-wave PAW DFT, with a dipole correction and Gaussian smearing of 0.01 eV, extrapolated to none. r²SCAN+rVV10 relaxed the slabs at a cutoff of 570 eV with a shifted 2×2 mesh. rev-vdW-DF2, RPBE-D3 and HSE06-D3 are self-consistent single points on those structures, at 510 eV. D3 is the dftd3 library's, with zero damping for RPBE and Becke–Johnson damping for HSE06. The free adsorbate is in a box, at Γ, relaxed from a conformer that the learned potential OrbMol chose. The DFT code's cutoffs are the middle of a smooth edge, and its single points have its search for lower electronic states. Its runs with the adsorbate are spin-polarised, with a free moment. This state may have a partly filled band, so it and the clean slab also had single points with a shifted 4×4 mesh. Those move its energy in r²SCAN+rVV10 only by 0.04 eV (7% of the first value), and the first mesh's values are kept.", "slab": "The slab was cut from the bulk crystal, with one double layer of octahedra, of which the lower Mo and two in three of their O are held. Its cell has 54 O and 18 Mo, and one adsorbate on one side, which is 0.77 per nm².", "search": "The learned potential PET-MAD with D3 and another learned potential proposed poses from 240 starts and 48 further moves. DFT took a few steps in 10 trials, and went on to relax 5. The search was for the whole molecule, and didn't look for its reactions, whose products may lie much lower. Starts were put in contact, so a barrier may lie between the gas and a structure here.", "known_errors": "Against 25 measured energies of small molecules on bare MgO, TiO₂ and ZnO, r²SCAN+rVV10 passed our check. It missed them by 0.12 eV on average (20% of their mean), always binding too strongly, and changes between like cases by 0.08 eV (23%). The other methods' errors in the energies were 9% in rev-vdW-DF2, 17% in RPBE-D3, 24% in HSE06-D3 and 19% in ωB97M-V. In 76 adsorptions of molecules on silicon and, less often, its oxide and nitride, mostly weak ones, the mean differences from our values corrected to CCSD(T) were 8% (0.05 eV) for r²SCAN+rVV10, 10% for rev-vdW-DF2, 12% for ωB97M-V, 15% for RPBE-D3 and 17% for HSE06-D3. In 70 random cases, two searches that were at least as thorough as this one differed by over 0.05 eV in five (by up to 1.2 eV, or about 50%), and in a sixth only one of them found a minimum with the molecule whole. So a lower structure is missed in a few per cent or more. In 25 cases, 1.3 to 2 times the area moved the energy by 0.02 eV on average (1%), and 0.19 at most. In 27 cases on nine crystalline faces, a slab half as thick again moved it by 0.01 eV on average (1%) and 0.08 at most, but on rutile TiO₂(110) the thickness moved it by up to 0.3 eV (12%).", "notes": ["The face's indices are those of the setting Pbnm. The slab is one sheet, which is too thin for a step that removes Mo."], "doubts": ["Some of these results are doubtful; see the notes after them."], "adsorption_energy_eV": {"r²SCAN+rVV10": -0.55, "rev-vdW-DF2": -0.59, "RPBE-D3": -0.51, "HSE06-D3": -0.26}, "agreement": "The 4 functionals agree on the sign. They span 0.33 eV, or 60% of r²SCAN+rVV10's value.", "log10_of_the_desorption_rate_per_s": {"about": "Only an estimate, which takes the binding energy for the barrier. Its prefactor of 1e16 per second is assumed, and could be off by two or three powers of ten. Each 0.1 eV of error in the energy is about another, and r²SCAN+rVV10 mostly binds too strongly, so the true rate is probably higher, and may lie outside the range. A reaction may come first.", "150 °C": {"r²SCAN+rVV10": 9, "range_over_the_functionals": [9, 13]}, "300 °C": {"r²SCAN+rVV10": 11, "range_over_the_functionals": [11, 14]}}, "in_r²SCAN+rVV10": {"geometry": {"about": "A bond here is a distance within 0.4 Å of the sum of two covalent radii, or 0.3 Å with H.", "binding": "No atom of it is within bonding distance of the surface, and it has no ordinary hydrogen bond.", "pair_that_comes_nearest_to_a_bond_ang": {"adsorbate N to surface O": 2.8}, "height_of_its_lowest_C_over_the_outermost_O_ang": 2.2, "its_most_changed_bonds_free_and_adsorbed_ang": {"C–N": [[1.45, 1.436], [1.449, 1.436], [1.449, 1.436]]}, "largest_move_in_the_slab_but_for_H_ang": {"O": 0.07}, "shortest_distance_to_its_periodic_images_ang": 7.2}, "parts_of_the_energy_eV": {"straining_the_slab": 0.05, "straining_the_adsorbate": 0.2, "joining_the_two_in_those_shapes": -0.8}, "rVV10's_term_within_the_whole_eV": -0.22, "bader_charges_e": {"net_on_the_adsorbate's_atoms": 0.49}, "dipole_of_the_free_adsorbate_debye": 0.49, "shift_of_the_vacuum_level_on_adsorption_eV": -1.46, "moments_muB": {"free_adsorbate": 0.0, "clean_slab": 0.0, "slab_with_the_adsorbate": 0.0, "of_which_on_the_adsorbate_by_hirshfeld": -0.52, "largest_on_an_atom_of_the_slab": {"Mo": 0.05}}, "other_relaxed_structures": [{"binding": "Its N is bonded to 1 Mo of the surface.", "closest_bonds": ["adsorbate N (which had bonds to 3 C) to surface Mo (which had bonds to 6 O), 2.42 Å"], "energy_from_the_same_zero_eV": 0.07}], "structure": {"about": "In Å, from the slab's nearest atom, with z along the outward normal.", "cell_ang": [[11.036, 0.0, 0.0], [0.0, 11.71, 0.0], [0.0, 0.0, 27.0]], "adsorbate": ["C -1.56 2.15 2.19", "N -2.58 1.14 2.25", "C -2.19 -0.19 2.63", "C -3.91 1.57 2.57", "H -0.69 1.76 1.66", "H -1.93 3.03 1.68", "H -1.23 2.44 3.21", "H -2.99 -0.89 2.39", "H -1.99 -0.24 3.71", "H -1.28 -0.47 2.10", "H -4.16 2.47 2.01", "H -4.01 1.79 3.64", "H -4.62 0.78 2.32"], "nearest_atoms_of_the_slab": ["O 0.00 0.00 0.00", "O -3.67 3.91 0.00", "O -3.74 -0.02 -0.02", "O 0.00 3.91 -0.01", "O -0.01 1.90 -1.88", "O -7.34 0.01 -0.01", "Mo -0.01 0.16 -1.67", "O -3.67 -3.88 -0.01", "Mo -3.68 4.07 -1.67", "O -3.69 1.91 -1.87"]}}, "orbital_levels_from_the_vacuum_eV": {"about": "A thin slab's edges differ from a thick crystal's, and may be those of either face. An empty level within 1.2 eV of the vacuum is left out.", "r²SCAN+rVV10": {"clean_slab_over_the_whole_zone": {"highest_filled": -8.9, "lowest_empty": -6.58}, "free_adsorbate": {"highest_filled": -5.11}, "clean_slab_on_the_mesh": {"highest_filled": -9.01, "lowest_empty": -6.4}, "with_the_adsorbate_on_the_mesh": {"highest_filled": -5.11, "lowest_empty": -5.06, "shares_of_those_on_the_adsorbate": [0.49, 0.47]}}, "HSE06": {"clean_slab_over_the_whole_zone": {"highest_filled": -9.62, "lowest_empty": -6.35}, "free_adsorbate": {"highest_filled": -5.85}, "clean_slab_on_the_mesh": {"highest_filled": -9.74, "lowest_empty": -6.15}, "with_the_adsorbate_on_the_mesh": {"highest_filled": -5.23, "lowest_empty": -5.1, "shares_of_those_on_the_adsorbate": [0.56, 0.4]}}}, "notes_on_the_results": {"doubts": ["With the adsorbate the slab has little or no gap in r²SCAN+rVV10, so the energy may depend more than usual on the cell, the mesh and the functional."]}, "runs_below": "They are those on the slab with its adsorbate, and any that ran out of memory. The references' had like inputs, and are left out with their warnings. The first steps were stopped after six on purpose, which the DFT code can call a failure.", "run_times": ["relaxations with a learned potential, and not DFT (85 atoms): 36 s on one shared H100.", "search for poses with the learned potential PET-MAD-S 1.6.0 and D3 (85 atoms): 1,039 s on 16 vCPUs (AMD EPYC).", "r²SCAN+rVV10 first steps from several poses in the DFT code, 3 runs (85 atoms): 680 to 2,258 s each on 8 vCPUs (AMD EPYC, Intel Xeon).", "r²SCAN+rVV10 relaxation, 7 runs (85 atoms): 61 to 558 s each on 8 vCPUs (AMD EPYC, Intel Xeon).", "r²SCAN+rVV10 single point, 4 runs (85 atoms): 725 to 902 s each on 8 vCPUs (AMD EPYC).", "run in the DFT code that needed more memory: 865 s on 8 vCPUs (AMD EPYC).", "r²SCAN+rVV10 single point (85 atoms): 619 s on 16 vCPUs (Intel Xeon).", "rev-vdW-DF2 and RPBE single points (85 atoms): 481 s on 8 vCPUs (AMD EPYC).", "run in the DFT code that needed more memory: 1,081 s on 16 vCPUs (AMD EPYC).", "HSE06 single point (85 atoms): 1,343 s on 32 vCPUs (AMD EPYC).", "r²SCAN+rVV10 single point (85 atoms): 333 s on 32 vCPUs (Intel Xeon)."]}